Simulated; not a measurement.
{"formula": "EuRuO4", "space_group": "Pbcn", "property": "electric field gradients and quadrupole couplings", "method": {"name": "r²SCAN", "program": "dft", "known_error": "In our tests on 74 crystals, none a known magnet or with a U, 83 quadrupole couplings lay typically 10% from the measured ones, but small ones can be far off, and in four salts with nearly degenerate d orbitals Fe's Mössbauer splittings were mostly 1.6 to 3 times too large."}, "notes": ["The gradients are for atoms at rest. Vzz is the tensor's principal value of largest size. A coupling is the size of eQVzz/h, for the isotope's tabulated quadrupole moment Q (Stone, IAEA, INDC(NDS)-0833, 2021). A site's number counts its element's sites in the structure's order.", "Spin–orbit coupling is left out, which can move the gradients at and beside Eu. In our tests it moved some heavy elements' by next to nothing, and Bi's in Bi₂Se₃ by over half.", "The gradients are those of the magnetic state, whose order, uneven filling of the orbitals or slight distortion can give a site a gradient or an asymmetry that the structure's symmetry forbids. Where it makes a site's atoms differ, the largest is given. An NQR line leaves out the hyperfine field of that order, which would split it.", "The remaining notes are on the crystal's structure and ground state.", "r²SCAN puts Eu's filled 4f levels too high, which narrows the gap of a compound of divalent Eu or closes it, and its volume can be 5% too small. It also binds trivalent Eu too weakly, by about 0.6 eV for each Eu atom beyond its usual error, in our test against measurement.", "Beside the open 4f shell of trivalent Ce, Eu or Yb, the gap in r²SCAN usually opens at the 4f levels, and was 4 to 8 times too narrow in our tests on five oxides.", "r²SCAN can choose the wrong magnetic order, or give one to a crystal that really has none."], "caution": "Some of these results are doubtful; see the notes after them.", "values": {"sites": {"Eu": {"Vzz_1e21_V_per_m2": null}, "Ru": {"Vzz_1e21_V_per_m2": 0.65, "asymmetry": 0.19, "isotope": "101Ru", "quadrupole_coupling_size_MHz": 7.28, "highest_NQR_line_MHz": 2.17}, "O1": {"Vzz_1e21_V_per_m2": -5.21, "asymmetry": 0.82, "Vzz_axis": "at 84° to its shortest bond (to Ru)", "isotope": "17O", "quadrupole_coupling_size_MHz": 3.23, "highest_NQR_line_MHz": 0.88}, "O2": {"Vzz_1e21_V_per_m2": 5.43, "asymmetry": 0.42, "Vzz_axis": "towards a neighbouring Ru", "isotope": "17O", "quadrupole_coupling_size_MHz": 3.36, "highest_NQR_line_MHz": 0.977}}}, "structure": {"cell": {"a": 5.184, "b": 12.388, "c": 5.055}, "sites": [["Eu", "4c", 0, 0.1645, 0.25], ["Ru", "4c", 0, 0.4293, 0.25], ["O", "8d", 0.2046, 0.4548, 0.564], ["O", "8d", 0.218, 0.3216, 0.1132]], "relaxed_in": "r²SCAN", "starting_structure": "a guess, made by putting other elements into another crystal's structure, and relaxing or resizing it with learned potentials"}, "ground_state": {"method": "r²SCAN", "program": "dft", "energy_above_hull_meV_per_atom": 0, "magnetic_order": "antiferromagnetic"}, "notes_on_the_results": {"notes": ["In 10²¹ V/m², Vzz comes out as +7.15 (asymmetry 0.28) at Eu. That isn't given as a value, since the f shell isn't half full, and this calculation can't be relied on for which of its orbitals are filled.", "By Löwdin's projections, O1's p orbital along the axis of Vzz holds 1.71 electrons, and the two across it 1.59 each on average; O2's p orbital along the axis of Vzz holds 1.52 electrons, and the two across it 1.66 each on average. These counts move charge from anions to cations, so they compare only between sites with like neighbours, and to about 0.03 electron. In our tests an imbalance of under 0.2 electron followed the gradient poorly.", "Where the asymmetry is near 1, Vzz's sign and axis say little.", "The remaining notes are on the crystal's structure and ground state.", "Its Eu has a moment of about 6 μB, which marks it as trivalent, or nearly so. The real trivalent ion has no moment in its ground state, since its orbital moment, which is left out here, cancels its spin. r²SCAN also puts its one empty majority-spin 4f level at or just above the Fermi level, which closes any real gap or makes it far too narrow.", "The ground state leaves out spin–orbit coupling, which is strong on Ru, and can change or remove the moments, and with them the order and any gap."]}, "run_times": {"this_property": ["r²SCAN single point with electric field gradients (24 atoms, 150 k-points, spin-polarised): 2.3 min on 16 vCPUs (Intel Xeon).", "r²SCAN single point (24 atoms, 150 k-points, spin-polarised): 2.9 min on 16 vCPUs (Intel Xeon).", "Together these used 84 vCPU-minutes."]}}